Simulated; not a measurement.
{"formula": "KPdPaS3", "space_group": "Cmcm", "property": "effective masses", "method": {"name": "r²SCAN without spin–orbit coupling or phonons, as the bare bands' conductivity masses, averaged over each edge's carriers at 300 K", "program": "The DFT code and BoltzTraP2 26.3.1"}, "notes": ["A carrier's mass is the harmonic mean over directions.", "The distance to the next band is the least at one k-point, among the states within 0.1 eV of the edge.", "Values are capped at 50 mₑ. A heavier mass is only rough, and the interpolation's noise can make it far too light.", "In reality an actinide's 5f bands are much changed by spin–orbit coupling and by correlation, which are left out, so the figures for any edge that is made of them are only a rough guide.", "Coordinates of k are in the reciprocal axes of the conventional cell.", "The remaining notes are on the crystal's structure and ground state.", "Few compounds of Pa have been made, so a missing competing phase is likelier than usual.", "With spin–orbit coupling a gap in r²SCAN is usually too narrow, so it needn't be nearer the real one than the gap without."], "caution": "Some of these results are doubtful; see the notes after them.", "structure": {"cell": {"a": 4.014, "b": 13.942, "c": 10.185}, "sites": [["K", "4c", 0, 0.2563, 0.25], ["Pd", "4c", 0, 0.5377, 0.25], ["Pa", "4a", 0, 0, 0], ["S", "4c", 0, 0.9363, 0.25], ["S", "8f", 0, 0.3743, 0.5458]], "relaxed_in": "r²SCAN", "starting_structure": "a calculated one from the Alexandria database"}, "values": {"electron_mass_mₑ": 9.7, "electron_masses_by_direction_mₑ": {"along a": 3.5, "along b": "over 50", "along c": "over 50"}, "electron_density_of_states_mass_mₑ": 17, "effective_density_of_conduction_states_at_300_K_per_cm3": 1.8e+21, "conduction_bottom_at": "zone-boundary point k = (0.5, 0.5, 0)", "distance_to_the_next_conduction_band_eV": 0.0, "hole_mass_mₑ": 1.8, "hole_masses_by_direction_mₑ": {"along a": 0.71, "along c": 3.8, "along b": 38}, "hole_density_of_states_mass_mₑ": 3.2, "effective_density_of_valence_states_at_300_K_per_cm3": 1.4e+20, "valence_top_at": "zone-boundary point k = (0, 1, 0)", "distance_to_the_next_valence_band_eV": 0.0}, "ground_state": {"method": "r²SCAN", "program": "dft", "energy_above_hull_meV_per_atom": 0, "magnetic_order": "none"}, "notes_on_the_results": {"notes": ["Electrons, whose edge lies at the zone-boundary point k = (0.5, 0.5, 0): 3.46 mₑ along a, 55 along b and 250 along c, with a harmonic mean of 9.66. Their density-of-states mass, with all bands and valleys, is 17.2 mₑ. At the edge's own wavevector, the next band lies 0.01 eV higher. Among the states within 0.1 eV of the edge, that vertical distance falls to zero.", "HSE06 puts the conduction bottom near k = (0.33, 1, 0), so the electrons' masses may differ from these.", "The gap of these bands, 0.77 eV, is well under HSE06's with spin–orbit coupling, 1.40, so their edges may be other states than the real ones, or have other shapes.", "The remaining notes are on the crystal's structure and ground state.", "At its size, the gap in r²SCAN is typically 20 to 40% too narrow, by our tests, and can be under half the real one."], "on_the_method": {"known_error": "We have no test on bands as narrow as its electrons', whose masses depend strongly on the functional, and whose real carriers often hop as small polarons."}}, "run_times": {"this_property": ["r²SCAN single point with band energies, 5 runs (12 atoms, 96 k-points): from 10 s (bands at 48 k-points) to 39 s (bands at 265 k-points) on 16 vCPUs, summing to 97 s.", "BoltzTraP2, band interpolation and Boltzmann transport (12 atoms, 13 bands, 524 irreducible k-points): 6 s on 4 vCPUs (AMD EPYC).", "Together these used 26 vCPU-minutes."]}}